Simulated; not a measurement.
{"formula": "Na3B6O10Cl", "space_group": "P2_12_12_1", "property": "orbital make-up of the electronic states", "method": {"name": "r²SCAN, with Löwdin's projections of the states", "program": "our DFT code", "known_error": "In our tests on 61 crystals, our DFT code and VASP agreed within 0.05 eV on a centre and 1 point on a share nine times in ten, but another choice of orbitals often changes a share by 10 to 60% of itself, and typically moves a centre by 0.1 eV, or by 0.3 for an early metal's d and 0.7 for a metal's p."}, "notes": ["Our DFT code projects the states on free atoms' orbitals, made orthogonal by Löwdin's method, and our own script averages over energy, so counts and shares are approximate.", "A shell's centre is the mean energy of the middle 80% of its filled states, over all its element's atoms, and its marks are the means around their 10% and 90% points. Its count includes its share of the bonds, so a formally empty shell has one too.", "What a shell has below the lowest energy that is counted, as in the 2s bands of N, O and F, is left out, so its count can be short.", "Energies are from the valence-band top, and states are counted down to −12 eV. A shell may have gaps between its marks, so its centre is a mean and needn't be a level. Weight in a distant band can pull a mark far out, and the centre too.", "The shares of the highest filled and the lowest empty state are means over any states that are degenerate with them. Those within 0.3 eV can differ, since a flatter band nearby can outweigh that state.", "The remaining notes are on the crystal's structure and ground state.", "The gap in r²SCAN is typically 20 to 30% too narrow, by our tests."], "caution": "Some of these results are doubtful; see the notes after them.", "structure": {"cell": {"a": 7.454, "b": 9.893, "c": 12.788}, "sites": [["Na", "4a", 0.028, 0.2388, 0.2535], ["Na", "4a", 0.0556, 0.2081, 0.7577], ["Na", "4a", 0.0907, 0.9919, 0.0638], ["B", "4a", 0.0137, 0.7281, 0.9744], ["B", "4a", 0.0271, 0.265, 0.9794], ["B", "4a", 0.1203, 0.4973, 0.9325], ["B", "4a", 0.2407, 0.6306, 0.5893], ["B", "4a", 0.2538, 0.3684, 0.5907], ["B", "4a", 0.2555, 0.5, 0.7568], ["O", "4a", -0.0032, 0.1138, 0.5845], ["O", "4a", 0.0201, 0.3735, 0.9145], ["O", "4a", 0.0648, 0.6497, 0.5435], ["O", "4a", 0.0749, 0.3432, 0.5522], ["O", "4a", 0.1205, 0.7374, 0.0617], ["O", "4a", 0.1356, 0.2598, 0.066], ["O", "4a", 0.1843, 0.4991, 0.0449], ["O", "4a", 0.23, 0.6186, 0.7033], ["O", "4a", 0.2242, 0.4961, 0.363], ["O", "4a", 0.2425, 0.6213, 0.2052], ["Cl", "4a", 0.1745, 0.9793, 0.2766]], "relaxed_in": "r²SCAN", "starting_structure": "a measured one from the Crystallography Open Database"}, "values": {"filled_shells": {"B 2p": {"electrons_per_atom": 1.1, "centre_eV": -5.32, "lower_mark_eV": -7.6, "upper_mark_eV": -2.4}, "O 2p": {"electrons_per_atom": 4.9, "centre_eV": -3.22, "lower_mark_eV": -7.6, "upper_mark_eV": -0.7}, "Cl 3p": {"electrons_per_atom": 5.8, "centre_eV": -0.26, "lower_mark_eV": -0.7, "upper_mark_eV": 0.0}}, "shares_within_0.3_eV_of_the_valence_band_top_percent": {"Cl 3p": 59, "O 2p": 39, "B 2p": 1, "the rest": 2}, "shares_within_0.3_eV_of_the_conduction_band_bottom_percent": {"O 2p": 2, "B 2p": 1, "the rest": 96}, "shares_of_the_highest_filled_state_percent": {"O 2p": 93, "Cl 3p": 5, "B 2p": 1, "the rest": 1}, "shares_of_the_lowest_empty_state_percent": {"O 2p": 1, "B 2p": 1, "the rest": 98}}, "ground_state": {"method": "r²SCAN", "program": "our DFT code", "energy_above_hull_meV_per_atom": 0, "magnetic_order": "none"}, "notes_on_the_results": {"notes": ["The rest of the states lies in shells that aren't named, such as most elements' outer s, or in no orbital, as between the atoms. At the conduction-band bottom it is so large that the named shells are a poor description. Most metals' empty p shells aren't projected on, so their neighbours' counts and shares take in part of that weight."]}, "run_times": {"this_property": ["Our DFT code, r²SCAN single point with density of states (80 atoms, 36 k-points, 240-point k-mesh for the density of states): 14 min on 16 vCPUs (Intel Xeon)."]}}